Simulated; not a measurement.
{"formula": "Na4Zr2Si3O12", "space_group": "R-3c", "property": "band gap", "method": {"name": "HSE06, without phonons or spin–orbit coupling, but for the values that name the coupling", "program": "dft"}, "notes": ["The remaining notes are on the crystal's structure and ground state.", "A measured crystal that otherwise matches it is reported with a distortion to a lower symmetry, which the calculated one lacks."], "structure": {"cell": {"a": 9.224, "c": 21.989}, "sites": [["Na", "6b", 0, 0, 0], ["Na", "18e", 0.3675, 0, 0.25], ["Zr", "12c", 0, 0, 0.146], ["Si", "18e", 0.7022, 0, 0.25], ["O", "36f", 0.012, 0.2003, 0.6902], ["O", "36f", 0.0176, 0.1844, 0.417]], "relaxed_in": "r²SCAN", "starting_structure": "a calculated one from the Materials Project"}, "values": {"band_gap_eV": 6.1, "gap_type": "direct", "valence_top_at": "Γ", "conduction_bottom_at": "Γ", "least_direct_gap_eV": 6.1, "band_gap_with_spin_orbit_eV": 6.1}, "ground_state": {"method": "r²SCAN", "program": "dft", "energy_above_hull_meV_per_atom": 2, "band_gap_eV": 5.07, "magnetic_order": "none"}, "notes_on_the_results": {"notes": ["Spin–orbit coupling doesn't change the gap in r²SCAN on this structure, and so is taken not to change HSE06's."], "on_the_method": {"known_error": "In our tests on 19 crystals other than halides to which it gave over 6 eV, HSE06 missed the measured gap, mostly an edge of absorption, by 0.65 eV on average, and was usually too narrow."}}, "run_times": {"this_property": ["HSE06 single point (42 atoms, 2×2×2 k-mesh): 16 s on 16 vCPUs (AMD EPYC).", "r²SCAN+SOC single point with band energies (42 atoms, 3×3×3 k-mesh, with a search for the band edges over many further k-points): 24 s on 16 vCPUs (AMD EPYC).", "Together these used 11 vCPU-minutes.", "Of these, the runs added for a study of the band edges with spin–orbit coupling (methods run: r²SCAN+SOC) used 6.4 vCPU-minutes.", "A calculation may also rest on runs that weren't added for it."]}}